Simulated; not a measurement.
{"step": "N2O* → N2* + O*", "covered_by": "C2H5*, 5 in the cell, or 4.9 a nm²", "face": "Ru(0001)", "about": "Part of a network of reactions for the thermal atomic layer deposition of Ru on itself. The slab was cut from the crystal at rev-vdW-DF2's lattice (a = 2.711, c = 4.276 Å), and is 6.4 Å thick, with its lowest 50% of atoms held. In rev-vdW-DF2's tests of this slab with Cl, CO and an adatom, a finer k-mesh than the energies' moved an energy of adsorption by up to 0.01 eV (0.5%), a wider cell (where the site was the same) by 0.01 eV (0.6%), and more held layers by 0.07 eV (3.3%), where the percentages are of those energies' mean size.", "method": "Plane-wave PAW DFT in our DFT code. rev-vdW-DF2 made the structures and vibrations, from starts that learned potentials proposed, and r²SCAN+rVV10, optB88-vdW and RPBE are single points on those structures. optB88-vdW is close kin to rev-vdW-DF2, so their agreement shows little. RPBE has no dispersion, so it binds large fragments too weakly, to the slab and to each other. A star marks what is adsorbed. Energies are electronic, with no zero-point energy unless they say so. PET-MAD ran with D3 dispersion. The slab is Ru64, with its lowest 32 atoms held, in a cell of 1.02 nm² by 25 Å, with a dipole correction. Its k-mesh is 2×2 shifted for structures and 3×3 shifted for energies, which are extrapolated from a Gaussian smearing of 0.2 eV. Each energy had a search for lower electronic states. rev-vdW-DF2's also tested for a magnet, and the other methods have spin only where it found one. In a bond or a structure the slab's atoms are marked (s) and the layer's (l), and z is from the slab's highest atom under the layer alone. Atoms count as bonded within 1.22 times the sum of their covalent radii plus 0.1 Å, and hollows of different stacking aren't told apart. Wavenumbers are with the slab held still, so by the reduced mass the stretch of a bond to one of its atoms is too low, by up to about half where that atom is much the lighter. The layer is held still too, so the stretch of a heavy atom's bond to one of its light atoms can be several times too low. The layer's copies are spectators, and whatever the equation names is added to them. Every structure has that same count, which stay whole on the slab but are arranged anew, and its energy is taken against the layer alone, as its own search arranged it, which needn't be the lowest way. What is added can squeeze the spectators into the rest of a small cell, which can cost more than on a wide face at this coverage. Only a metal atom that is added, bare or in a complex, may bond to spectators, and not if one of its ligands is their like. Any other bond to one counts as another species, and so as another step. Whether such a layer would form, or last at a process's temperature, isn't tested here. Each reactant and product is at its lowest found, in a cell of its own with the whole layer. But N2O* was sought by landing the free molecule, so a lower form may lie behind a barrier. A path may pass through such a form, and the values still count from the given one.", "the_layer_alone_in_rev-vdW-DF2": {"copies_by_their_bonds": {"C to 3 Ru; H to 1 Ru": 2, "C to 2 Ru": 1, "C to 3 Ru; H to 1 Ru (×2)": 1, "C to 1 Ru": 1}}, "search": "The learned potential PET-MAD began 18 scans and 40 guesses with the bonds half made, tried tops in 112 further arrangements of the spectators, and refined the lowest. DFT tried 3 of its lowest paths, and a lower one may exist. Moves between sites, of the spectators too, are taken to be faster than the step.", "known_errors": ["Against 15 barriers of small molecules on Ru, Rh, Ir and NiAl, derived from measurements (three are those of functionals that match molecular beams, one of them RPBE), the mean absolute error was 0.41 eV (46% of the mean size) in rev-vdW-DF2, 0.50 (55%) in r²SCAN+rVV10, 0.35 (39%) in optB88-vdW and 0.16 (18%) in RPBE. On average rev-vdW-DF2 put the 7 from the gas 0.56 eV (77%) too low, the 5 splittings on the surface 0.29 eV (31%) too low and the 3 recombinations 0.28 eV (22%) too high. In rev-vdW-DF2, 29 differences between them of over 0.2 eV (0.87 on average) were 58% off, and 86% had the right sign. So rev-vdW-DF2 missed our pass mark (0.2 eV and 25%, with differences under 50% off and 85% right in sign). RPBE met it. Trends between faces are barely tested. No measured case had a halogen, a precursor or a large ligand, or was on Mo or a silicide.", "That check is of clean faces. Among spectators only two values were checked, water's binding among O on Ru and CO's barrier to burning among O on Rh (with 0.44 of a layer, against the measured 0.5), and the mean absolute error was 0.18 eV (20% of the mean size) in rev-vdW-DF2, 0.33 (37%) in r²SCAN+rVV10, 0.18 (21%) in optB88-vdW and 0.27 (30%) in RPBE. These are too few for a pass.", "A lower arrangement may exist. A fragment that is no step's reactant has seldom had such a start.", "Of 161 random states and tops on covered faces, a search twice as long from another seed found one lower by over 0.1 eV for 29 (18%), by 1.12 eV at most, and only a higher one for 25. It found one for 1 of the 2 that had none.", "In 14 random cases with no spin in the narrower cells, VASP's r²SCAN+rVV10 gave the saddles' heights over their two ends within 0.008 eV of this program's on average (1.0% of their mean size), and 0.04 eV at worst."], "outcome": "On the lowest proposed path DFT found no saddle, and its start relaxed straight to the products. The top is no stationary point: DFT relaxed it with its reacting coordinates held where PET-MAD's path was highest, and with springs on any other bond within the adsorbate that was about to part.", "reaction_energy_eV": {"covered": {"rev-vdW-DF2": -2.93, "r²SCAN+rVV10": -3.1, "optB88-vdW": -3.04, "RPBE": -3.03, "range": "0.17 eV, 6% of their mean size (0.17 eV without RPBE)", "signs": "agree"}, "clean": {"rev-vdW-DF2": -2.83, "r²SCAN+rVV10": -2.99, "optB88-vdW": -2.95, "RPBE": -3.04}}, "in_rev-vdW-DF2": {"apart": {"N2O*": "N to 3 Ru; N to 1 Ru; O to 1 Ru", "N2*": "N to 1 Ru", "O*": "O to 3 Ru"}, "along_the_path": {"top": {"eV_against_the_top_on_the_structures_mesh": 0.0, "parting_N2–O3_Å": 1.46, "bonded": "N to 1 Ru; O to 1 Ru"}, "after": {"eV_against_the_top_on_the_structures_mesh": -1.48, "parting_N2–O3_Å": 3.04, "bonded": "N to 1 Ru; O to 1 Ru"}}, "at_the_top": {"bonds_to_the_slab_Å": {"N1–Ru(s)": [1.96], "O3–Ru(s)": [2.0]}, "own_bonds_Å": {"N1–N2": 1.21, "N2–O3": 1.46}, "bader_charge_e": -0.98, "bader_charges_e": {"N1": -0.4, "N2": 0.06, "O3": -0.64}, "work_function_eV": {"the_layer_alone": 3.69, "with_it": 4.12}, "wavenumbers_cm-1": "167i 131 172 184 366 372 431 658 1524", "to_the_nearest_spectators_Å": ["O3–H(l) 2.37", "O3–H(l) 2.37", "N1–H(l) 2.55"], "structure_Å": "N1 0.00 0.00 1.96; N2 0.98 0.05 2.66; O3 2.26 0.19 1.98; Ru(s) -0.34 0.05 0.02; Ru(s) 2.37 0.07 -0.01; H(l) 3.96 1.52 2.96; H(l) 3.47 -1.58 3.01; H(l) -0.92 -2.04 3.19"}}, "notes": ["Where a top lies below the reactants or the products, the barrier is only the rise to the higher of those.", "In RPBE the reactant lies above the free molecule at this structure, so barriers and rates from that state mean little there."], "doubts": ["The barrier to getting through the layer from the gas has no estimate here, and may be what limits this step.", "Some of these results are doubtful; see the notes after them."], "notes_on_the_results": {"doubts": ["In rev-vdW-DF2 2 of 5 starts of N2O* on the clean face didn't stay as they were. The lowest of those became N2* + O*, 2.79 eV below the given state, which may be short-lived.", "Another path has a saddle in rev-vdW-DF2, at +0.34 eV from this top."]}, "run_times": ["a search for a fragment's layers with the learned potential PET-MAD (141 atoms): 2,943 s on 16 vCPUs (AMD EPYC).", "anneals by molecular dynamics, and relaxations with a learned potential, and not DFT (99 atoms): 108 s on one shared H100.", "relaxations with a learned potential, and not DFT (99 atoms): 2 s on one shared H100.", "rev-vdW-DF2 relaxation of a slab in our DFT code, 5 runs (99 atoms): 84 to 169 s each on 16 vCPUs (AMD EPYC, Intel Xeon).", "rev-vdW-DF2 single point on a slab in our DFT code, with a search for lower electronic states, 3 runs (99 to 102 atoms): 53 to 598 s each on 16 vCPUs (AMD EPYC, Intel Xeon).", "a search for a fragment's poses with the learned potential PET-MAD (67 atoms): 562 s on 16 vCPUs (AMD EPYC).", "a search for a step's saddles with the learned potential PET-MAD, 2 runs (67 to 102 atoms): 1,170 to 2,328 s each on 16 vCPUs (AMD EPYC).", "a search for a fragment's poses among spectators with the learned potential PET-MAD (102 atoms): 1,192 s on 16 vCPUs (Intel Xeon).", "rev-vdW-DF2 search for a saddle and its ends in our DFT code, with the learned potential PET-MAD choosing the steps (102 atoms): 1,563 s on 16 vCPUs (Intel Xeon).", "r²SCAN+rVV10 single point on a slab in our DFT code, with a search for lower electronic states, 2 runs (99 to 102 atoms): 129 to 373 s each on 16 vCPUs (AMD EPYC, Intel Xeon).", "optB88-vdW single point on a slab in our DFT code, with a search for lower electronic states, 2 runs (99 to 102 atoms): 46 to 123 s each on 16 vCPUs (AMD EPYC, Intel Xeon).", "RPBE single point on a slab in our DFT code, with a search for lower electronic states, 2 runs (99 to 102 atoms): 39 to 107 s each on 16 vCPUs (AMD EPYC, Intel Xeon).", "rev-vdW-DF2 force constants of an adsorbate by finite differences in our DFT code (102 atoms): 333 s on 16 vCPUs (AMD EPYC)."]}